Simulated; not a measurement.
{"formula": "CrPd9Al2", "space_group": "P4/mmm", "property": "orbital make-up of the electronic states", "method": {"name": "r²SCAN, with Löwdin's projections of the states", "program": "our DFT code", "known_error": "In our tests on 61 crystals, our DFT code and VASP agreed within 0.05 eV on a centre and 1 point on a share nine times in ten, but another choice of orbitals often changes a share by 10 to 60% of itself, and typically moves a centre by 0.1 eV, or by 0.3 for an early metal's d and 0.7 for a metal's p."}, "notes": ["Our DFT code projects the states on free atoms' orbitals, made orthogonal by Löwdin's method, and our own script averages over energy, so counts and shares are approximate.", "A shell's centre is the mean energy of the middle 80% of its filled states, over all its element's atoms, and its marks are the means around their 10% and 90% points. Its count includes its share of the bonds, so a formally empty shell has one too.", "Energies are from the Fermi level, and states are counted down to −12 eV, or −17 for Cr 3d and Al 3p. A shell may have gaps between its marks, so its centre is a mean and needn't be a level. Weight in a distant band can pull a mark far out, and the centre too.", "Densities of states are of both spins, and are converged to about 5%, except beside narrow peaks and in dips. Those at the Fermi level are averaged over about 0.1 eV, so beside a steep edge they take in its tail.", "The rest of the states lies in shells that aren't named, such as most elements' outer s, or in no orbital, as between the atoms. Most metals' empty p shells aren't projected on, so their neighbours' counts and shares take in part of that weight.", "The remaining notes are on the crystal's structure and ground state.", "r²SCAN puts the magnetic metals Cr, Fe and Co too low in energy beside many of their compounds, so one that has been made can seem unstable, most of all where that element is among its competing phases.", "r²SCAN can give a metal moments that are too large, or that the real one lacks, and can choose the wrong order."], "structure": {"cell": {"a": 3.889, "c": 11.573}, "sites": [["Cr", "1a", 0, 0, 0], ["Pd", "1c", 0.5, 0.5, 0], ["Pd", "2e", 0, 0.5, 0.5], ["Pd", "2h", 0.5, 0.5, 0.3337], ["Pd", "4i", 0, 0.5, 0.1688], ["Al", "2g", 0, 0, 0.3363]], "relaxed_in": "r²SCAN", "starting_structure": "a calculated one from the Alexandria database"}, "values": {"filled_shells": {"Cr 3d": {"electrons_per_atom": 4.8, "centre_eV": -1.86, "lower_mark_eV": -4.3, "upper_mark_eV": -0.3}, "Pd 4d": {"electrons_per_atom": 9.3, "centre_eV": -2.85, "lower_mark_eV": -4.8, "upper_mark_eV": -0.8}, "Al 3p": {"electrons_per_atom": 1.9, "centre_eV": -3.96, "lower_mark_eV": -5.9, "upper_mark_eV": -1.3}}, "states_at_the_fermi_level_per_eV_per_atom": 0.75, "mean_states_per_eV_per_atom_in_ranges_from_the_fermi_level": {"−1.5 to 0 eV": 1.2, "−0.3 to 0 eV": 1.07, "0 to 0.3 eV": 0.6, "0 to 1.5 eV": 0.32}, "shares_at_the_fermi_level_percent": {"Pd 4d": 75, "Cr 3d": 11, "Al 3p": 3, "the rest": 11}, "states_at_the_fermi_level_per_eV_per_atom_of_its_element": {"Cr 3d": 1.0, "Pd 4d": 0.75, "Al 3p": 0.12}}, "ground_state": {"method": "r²SCAN", "program": "our DFT code", "energy_above_hull_meV_per_atom": 31, "magnetic_order": "antiferromagnetic"}, "notes_on_the_results": {"notes": ["Within 1.5 eV of the Fermi level the density of states, per eV and atom and averaged over about 0.1 eV, is highest (1.77) at the lower end of that range. Within 1.5 eV of the Fermi level it is lowest (0.19) at +1.20 eV."]}, "run_times": {"this_property": ["Our DFT code, r²SCAN single point with density of states (24 atoms, 147 k-points, 864-point k-mesh for the density of states, spin-polarised): 1.9 min on 16 vCPUs (AMD EPYC)."]}}